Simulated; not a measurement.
{"formula": "Ag2SnF6", "space_group": "P4_2/mnm", "property": "Seebeck coefficient against doping and temperature", "of": {"carriers": "electrons"}, "method": {"name": "Boltzmann equation at a constant relaxation time, on HSE06's bands with spin–orbit coupling, as our own script fitted them to its levels and r²SCAN's", "program": "The DFT code and BoltzTraP2 26.3.1", "known_error": "In our only tests with gaps over 1 eV in r²SCAN, on three oxides and TiCoSb, whose gaps reach 2.2 eV, it fell short of all 14 measured coefficients, typically by a third. Our checks add no k-points between the lines that a note describes, so a value can occasionally be off by several times what they show, above all where many bands cross near an edge, as in a supercell."}, "notes": ["Each mass is that of one parabolic band with as many electrons and the same conductivity or Seebeck coefficient.", "The values without an axis are for grains of all orientations side by side.", "While one sign of carrier conducts, the coefficient depends on how the relaxation time changes with energy, and not on its length. The second set of values has scattering in proportion to the density of states, which in doped crystals missed measurements by more, nearly always falling short, and sometimes had the wrong sign.", "The highest power factor is sought among the dopings of 10¹⁷ to 10²¹ per cm³ that give the coefficient the carriers' own sign, and leave the Fermi level within 0.5 eV of the gap.", "Doping only moves the Fermi level in the static crystal's bands, which is crude at 10²¹ per cm³. Phonon drag and polarons are left out, and whether the crystal can be so doped or so heated isn't calculated.", "The remaining notes are on the crystal's structure and ground state.", "r²SCAN puts Cu's and Ag's filled d levels too high, so such a compound's gap is typically 1 to 2 eV too narrow, and can close."], "caution": "Some of these results are doubtful; see the notes after them.", "structure": {"cell": {"a": 5.289, "c": 10.532}, "sites": [["Ag", "4e", 0, 0, 0.3382], ["Sn", "2a", 0, 0, 0], ["F", "4f", 0.2639, 0.2639, 0], ["F", "8j", 0.3186, 0.3186, 0.3628]], "relaxed_in": "r²SCAN", "starting_structure": "a calculated one from the Alexandria database"}, "values": {"net_doping_per_cm3": [1e+18, 1e+19, 1e+20, 1e+21], "seebeck_coefficient_microvolt_per_K": {"300 K": [-408, -216, -70, null], "600 K": [-497, -301, -126, null], "900 K": [-550, -353, -168, null]}, "seebeck_coefficient_with_scattering_by_density_of_states_microvolt_per_K": {"300 K": [-364, -177, -47, null], "600 K": [-452, -258, -92, null], "900 K": [-504, -308, -129, null]}, "seebeck_coefficient_by_axis_microvolt_per_K": {"a": {"300 K": [-408, -216, -70, null], "600 K": [-497, -301, -126, null], "900 K": [-550, -353, -168, null]}, "c": {"300 K": [-407, -216, -69, null], "600 K": [-497, -301, -126, null], "900 K": [-550, -353, -169, null]}}, "conductivity_over_relaxation_time_1e18_per_ohm_m_s": {"300 K": [0.055, 0.54, 5.3, null], "600 K": [0.054, 0.54, 5.3, null], "900 K": [0.053, 0.53, 5.2, null]}, "conductivity_over_relaxation_time_by_axis_1e18_per_ohm_m_s": {"a": {"300 K": [0.054, 0.54, 5.3, null], "600 K": [0.053, 0.53, 5.3, null], "900 K": [0.053, 0.53, 5.2, null]}, "c": {"300 K": [0.055, 0.55, 5.4, null], "600 K": [0.055, 0.55, 5.4, null], "900 K": [0.054, 0.54, 5.3, null]}}, "fermi_level_above_the_conduction_band_bottom_eV": {"300 K": [-0.06, 0.01, 0.15, null], "600 K": [-0.17, -0.04, 0.13, null], "900 K": [-0.3, -0.12, 0.11, null]}, "conductivity_mass_in_electron_masses": {"300 K": [0.52, 0.52, 0.53, null], "600 K": [0.52, 0.52, 0.53, null], "900 K": [0.53, 0.53, 0.54, null]}, "seebeck_mass_in_electron_masses": {"300 K": [0.51, 0.51, 0.51, null], "600 K": [0.51, 0.51, 0.52, null], "900 K": [0.52, 0.52, 0.52, null]}, "highest_power_factor_over_relaxation_time_1e10_W_per_m_K2_s": {"300 K": 3.0, "600 K": 8.4, "900 K": 15}, "doping_at_that_power_factor_per_cm3": {"300 K": 3e+19, "600 K": 9e+19, "900 K": 2e+20}, "seebeck_coefficient_at_that_power_factor_microvolt_per_K": {"300 K": -130, "600 K": -131, "900 K": -132}, "gap_of_these_bands_eV": 3.17}, "ground_state": {"method": "r²SCAN", "program": "dft", "energy_above_hull_meV_per_atom": 9, "magnetic_order": "none"}, "notes_on_the_results": {"notes": ["The bands are r²SCAN's, corrected by a fit to HSE06's own levels at 36 k-points. Near the edges the fit misses a point that is left out of it by about 2 meV, on average.", "The bands have a gap of 3.17 eV, against a gap of 1.66 eV in r²SCAN with spin–orbit coupling.", "Within 0.3 eV of their bottom, the conduction bands have minima at Γ (one valley).", "The sums count the calculated bands' states within 1.2 eV of the band edges, with BoltzTraP2's limit on the Fermi function's argument (fd._FD_XMAX) set to 60. For the second set, our script finds the mean squared velocity at each energy in bins of 0.005 meV, on up to eight randomly shifted k-meshes.", "BoltzTraP2 interpolated the bands from 423 k-points that symmetry leaves distinct, and misses further points near the edges by about 2 meV. The crystal's lattice planes lie up to 10.5 Å apart, so each k-point near a band edge was put on a line of 16 across the zone, at right angles to those planes. As a check, the sums were repeated with lines of half as many, and with a Fourier series that is smoother from one line to the next, each time with other random shifts. That changes the given tables of Seebeck coefficients and conductivities by 2% or less, with a coefficient's size taken as at least 86 μV/K and at most 500.", "A null Seebeck coefficient at one doping is where the Fermi level would lie over 0.5 eV beyond the gap, which wasn't calculated.", "The remaining notes are on the crystal's structure and ground state.", "The crystal lies 9 meV per atom above another structure of this formula, one from our own calculations in space group C2/m."]}, "run_times": {"this_property": ["r²SCAN+SOC single point with band energies, 6 runs (18 atoms, 36 k-points): from 9 s (bands at 6 k-points) to 28 s (bands at 51 k-points) on 16 vCPUs (AMD EPYC), summing to 99 s.", "Gaussian-process model of a hybrid's correction to the bands, 3 runs: 1 to 2 s each on 4 vCPUs (Intel Xeon), summing to 4 s.", "HSE06+SOC single point with band energies, 4 runs (18 atoms, 18 k-points, light settings): from 50 s (bands at 6 k-points) to 68 s (bands at 9 k-points) on 32 vCPUs (AMD EPYC), summing to 4.0 min.", "r²SCAN+SOC single point with band energies, 4 runs (18 atoms, 36 k-points, bands at 79 k-points): 33 to 86 s each on 16 vCPUs (Intel Xeon), summing to 3.7 min.", "BoltzTraP2, band interpolation and Boltzmann transport, 3 runs (18 atoms, 20 bands): from 16 s to 19 s (both of those: 423 irreducible k-points) on 4 vCPUs (AMD EPYC), summing to 54 s.", "BoltzTraP2, band interpolation and search for valleys (18 atoms, 20 bands, 113 irreducible k-points): 3 s on 4 vCPUs (AMD EPYC).", "Together these used 3.6 vCPU-hours."]}}